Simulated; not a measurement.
{"property": "hyperfine couplings of a paramagnetic defect, as ESR and ENDOR would see them", "host": "β-Ga₂O₃", "formula": "Ga2O3", "defect": "N on a site of O next to an interstitial Ga", "symbol": "N_O–Ga_i", "charge": 1, "spin_S": "1/2", "lies_on": "site 3 of O's 3 kinds (3 Ga at a mean 1.87 Å in the crystal)", "method": "Every coupling is calculated by DFT, and not measured, in the plane-wave PAW program VASP 6.6.1 (a patched build), with the tensors as in Szász, Hornos, Marsman and Gali (Phys. Rev. B 88, 075202). Each is under its method's name: the screened hybrid HSE06; DD-PBE0, an unscreened hybrid with a share of 1/ε∞ = 0.265 of exact exchange (with ε∞ from r²SCAN in our DFT code); the meta-GGA r²SCAN; or the GGA PBEsol. With less exact exchange a trapped carrier tends to spread further. The cell has 170 sites, on r²SCAN's lattice from our DFT code, with one mean-value k-point, a cutoff of 405 eV and the PAW files Ga_d_GW, N and O. The starting structure and the spin came from an earlier search over sites, shapes and spins, in r²SCAN and HSE06 in our DFT code. HSE06 relaxed it at that spin, aiming at forces under 0.05 eV/Å. Each method was then made self-consistent at that one structure and spin, from HSE06's orbitals. To show the one k-point's error, which is probably smaller in the hybrids, PBEsol was also run on a 2×2×2 Monkhorst–Pack mesh. The contact term includes VASP's perturbative term for the core's polarisation at N and O, which VASP finds with a GGA's potential in every method. It leaves out the frozen core's polarisation at Ga. The calculation is scalar-relativistic, with no spin–orbit coupling, and so has no g shift and no orbital term. It has no vibrations either. Nuclear spins, moments and abundances are from EasySpin's table, after Stone (IAEA INDC(NDS)-0658 and 0650).", "lab_check": "For nuclei other than transition-metal guests' own, the method passed its check against 73 measured couplings of 45 centres: HSE06's median error in a coupling's size was 7%, with 65 within 30%. DD-PBE0's was 7%, r²SCAN's 10% and PBEsol's 19%. HSE06's median error in 16 measured quadrupole couplings' sizes was 8%, and 58 of 71 centres had the point group of their source's model. Signs weren't checked, and many of the measured values were read from abstracts or from others' tables. Another 8 measured centres have no finished calculation.", "known_error": "In tests in HSE06 on a few centres, the largest coupling of the atom with the most spin changed by up to 7% in a cell twice as large (5 centres, in SiC, AlN, Si₃N₄ and HfO₂), by up to 3% with a higher cutoff and finer grids (9 centres), and by under 1% when relaxed further (10). In the first two of those tests, weaker couplings changed by up to 11% and 6%. All of those were at the Γ point. For five more centres in smaller cells of InGaZnO₄, In₂O₃ and ZnO, three of them at a mean-value point, the higher cutoff and finer grids changed none by over 4%. In narrower gaps the spin reaches further, and the errors are larger: for Se⁺ in Si, in PBEsol, 512 sites on a mesh changed the nearest Si's coupling by about 20%, and a weaker one by over a factor of two. Each PAW file was tested on a few small radicals or free ions, against all-electron X2C in PySCF in the same functional, with the coupling's operator by our own code. Each isotope below has VASP's error in a for the worst test with s-like spin, and for the worst with pure p or d spin, whose a comes from polarisation alone, where there was such a test. Those errors are percentages of the all-electron HSE06 value, and a positive one lies on the side away from zero. With p or d spin, much of r²SCAN's and PBEsol's difference from HSE06 in a is this error in the core's treatment, so b and the atoms' spins compare the functionals more fairly. The field gradients weren't tested in that way. Quadrupole couplings of B, Zn, Ga, Ge and In may be somewhat off. Searching 61 defects again, with three times the random moves, found a lower state at 7 of their 183 stable charges (4%).", "definitions": "Couplings are for H = S·A·I, with the state's whole spin S, and include the sign of the isotope's magnetic moment. The isotropic part a is the contact term. The axial part b is half of the dipolar principal value of largest size, so an axial tensor has a + 2b along its axis and a − b across it. At g = 2, 28.0 MHz splits a line by 1 mT. Vzz is the electric field gradient's principal value of largest size, and η is |Vxx − Vyy|/|Vzz|. In the methods other than HSE06, b and Vzz are from the principal values whose axes lie nearest to HSE06's. An atom's spin is the net spin, in electrons, of all the space that is nearer to it than to any other atom, so a vacancy's is shared among its neighbours. The parts by angular momentum are those within its PAW sphere, which misses much of a diffuse orbital and can take in some of a neighbour's. Places are in Å from the defect's middle. They and the axes are in the Cartesian frame of the primitive cell below. A small v is a vacancy.", "notes": ["In the search this charge was never the lowest, at any Fermi level in the gap, so it would be seen only out of equilibrium, as after light or irradiation."], "structure_in_HSE06": {"in_words": "One Ga lies between the sites, with 4 O at 1.85 to 2.14 Å and 1 Ga at 2.52 Å. One N lies on a 3-fold site of O, with 4 Ga at 1.87 to 1.98 Å. One Ga lies between the sites, with 3 O at 1.85 to 1.95 Å, 1 N at 1.96 Å and 1 Ga at 2.52 Å. A 6-fold site of Ga is empty, 1.28 Å from the Ga, 3.20 Å from the N and 1.24 Å from the Ga. A host's atom between the sites, with an empty site beside it, has sometimes just swung aside, with its bonds whole.", "atoms_as_element_x_y_z_spin": ["Ga 1.53 0.00 -1.40 0.21", "N -1.74 0.00 1.67 0.00", "Ga -0.37 0.00 0.27 0.25", "O 1.01 -1.70 -1.90 0.08", "O 1.01 1.70 -1.90 0.08", "O -1.57 0.00 -1.14 0.06", "Ga -1.01 -1.59 2.33 0.00", "Ga -1.01 1.60 2.32 0.00", "O 2.69 0.01 0.09 0.06", "O 0.39 -1.66 0.96 0.07", "O 0.39 1.67 0.94 0.07", "Ga -3.71 0.00 1.53 0.00", "O 3.20 0.01 -2.72 0.00", "Ga 4.18 0.01 -1.09 0.00"]}, "spin_on_all_atoms_by_element": {"HSE06": {"Ga": 0.51, "N": 0.0, "O": 0.49}, "DD-PBE0": {"Ga": 0.51, "N": 0.0, "O": 0.49}, "r²SCAN": {"Ga": 0.49, "N": 0.0, "O": 0.51}, "PBEsol": {"Ga": 0.46, "N": 0.0, "O": 0.54}, "PBEsol on the mesh": {"Ga": 0.46, "N": 0.0, "O": 0.54}}, "isotopes": {"⁶⁹Ga": {"I": "3/2", "γ/2π_MHz/T": 10.248, "Q_barn": 0.171, "natural_abundance_percent": 60.108, "tests_on_radicals": {"with s-like spin": {"all_electron_a_in_HSE06_MHz": 1783, "VASP's_error_percent": {"HSE06": -1, "r²SCAN": -3, "PBEsol": 0}}, "with pure p spin": {"all_electron_a_in_HSE06_MHz": -310, "VASP's_error_percent": {"HSE06": 22, "r²SCAN": 31, "PBEsol": 5}}, "VASP's_error_in_b_in_HSE06_percent": -2}}, "¹⁴N": {"I": "1", "γ/2π_MHz/T": 3.078, "Q_barn": 0.02044, "natural_abundance_percent": 99.632, "tests_on_radicals": {"with s-like spin": {"all_electron_a_in_HSE06_MHz": 127, "VASP's_error_percent": {"HSE06": 2, "r²SCAN": 13, "PBEsol": 5}}, "with pure p spin": {"all_electron_a_in_HSE06_MHz": 26.2, "VASP's_error_percent": {"HSE06": 6, "r²SCAN": 67, "PBEsol": 22}}, "VASP's_error_in_b_in_HSE06_percent": 3}}, "¹⁷O": {"I": "5/2", "γ/2π_MHz/T": -5.774, "Q_barn": -0.0256, "natural_abundance_percent": 0.038, "tests_on_radicals": {"with s-like spin": {"all_electron_a_in_HSE06_MHz": -275, "VASP's_error_percent": {"HSE06": 3, "r²SCAN": 15, "PBEsol": 6}}, "with pure p spin": {"all_electron_a_in_HSE06_MHz": -58.8, "VASP's_error_percent": {"HSE06": 5, "r²SCAN": 69, "PBEsol": 19}}, "VASP's_error_in_b_in_HSE06_percent": 2}}}, "about_the_shells": "No symmetry was imposed on the runs. The approximate point group has those of the crystal's operations that keep the nearby atoms within 0.07 Å (0.2 Å in a flexible network, if its bonds match), and the main spins and their couplings within 15%, in HSE06 or on a mesh if one was run. Spins and tensors are averaged over it, since the supercell and its k-point often have less symmetry than the defect. Where they split like nuclei by more than that, the group found is too low. A shell is the nuclei of one element that lie about as far from the defect's middle and whose principal values match within about 5% of the largest, by symmetry or by chance. Its values are their mean, and its place, neighbours and axis are those of one of them. Only the defect's own atoms, those with the most spin and the most strongly coupled are given, and none that lies nearly as close to the defect's image in the next cell. The values are for one frozen structure, whose spin can be gathered on fewer atoms than ESR finds. A real centre that hops or tunnels between like distortions shows their average, and one on another of the host's sites may differ.", "approximate_point_group": "Cs", "shells": [{"nucleus": "⁶⁹Ga", "count": 1, "role": "the defect's own and the one with the most spin in HSE06", "place_Å": "-0.37 0.00 0.27", "neighbours": "3 O at 1.85 to 1.95 Å, 1 N at 1.96 Å and 1 Ga at 2.52 Å", "spin_on_each_atom": {"HSE06": 0.255, "DD-PBE0": 0.257, "r²SCAN": 0.236, "PBEsol": 0.188, "PBEsol on the mesh": 0.189}, "spin_in_its_sphere_in_HSE06": {"s": 0.093, "p": 0.085, "d": 0.021}, "isotropic_a_MHz": {"HSE06": 1832, "DD-PBE0": 1847, "r²SCAN": 1741, "PBEsol": 1438, "PBEsol on the mesh": 1457}, "axial_b_MHz": {"HSE06": 63.6, "DD-PBE0": 64.7, "r²SCAN": 59.5, "PBEsol": 44.8, "PBEsol on the mesh": 44.7}, "principal_values_in_HSE06_MHz": [1959, 1771, 1767], "axis_of_b_in_HSE06": "0.78 0.00 -0.63", "quadrupole_coupling_eQVzz/h_MHz": {"HSE06": -30.5, "DD-PBE0": -30.9, "r²SCAN": -28.4, "PBEsol": -22.3, "PBEsol on the mesh": -22.2}, "η_in_HSE06": 0.87}, {"nucleus": "⁶⁹Ga", "count": 1, "role": "the defect's own", "place_Å": "1.53 0.00 -1.40", "from_the_nearest_atom_with_the_most_spin_Å": 2.52, "neighbours": "4 O at 1.85 to 2.14 Å and 1 Ga at 2.52 Å", "spin_on_each_atom": {"HSE06": 0.21, "DD-PBE0": 0.212, "r²SCAN": 0.195, "PBEsol": 0.157, "PBEsol on the mesh": 0.158}, "spin_in_its_sphere_in_HSE06": {"s": 0.06, "p": 0.066, "d": 0.03}, "isotropic_a_MHz": {"HSE06": 1182, "DD-PBE0": 1185, "r²SCAN": 1155, "PBEsol": 1036, "PBEsol on the mesh": 1043}, "axial_b_MHz": {"HSE06": 55.2, "DD-PBE0": 56.4, "r²SCAN": 50.9, "PBEsol": 36.3, "PBEsol on the mesh": 36.4}, "principal_values_in_HSE06_MHz": [1292, 1130, 1123], "axis_of_b_in_HSE06": "0.77 0.00 -0.63", "quadrupole_coupling_eQVzz/h_MHz": {"HSE06": -28.5, "DD-PBE0": -28.5, "r²SCAN": -28.3, "PBEsol": -30.7, "PBEsol on the mesh": -30.7}, "η_in_HSE06": 0.77}, {"nucleus": "¹⁴N", "count": 1, "role": "the defect's own", "place_Å": "-1.74 0.00 1.67", "from_the_nearest_atom_with_the_most_spin_Å": 1.96, "neighbours": "4 Ga at 1.87 to 1.98 Å", "spin_on_each_atom": {"HSE06": -0.002, "DD-PBE0": -0.002, "r²SCAN": -0.002, "PBEsol": 0.001, "PBEsol on the mesh": 0.001}, "spin_in_its_sphere_in_HSE06": {"p": -0.002}, "isotropic_a_MHz": {"HSE06": -0.67, "DD-PBE0": -0.77, "r²SCAN": -0.54, "PBEsol": 1.4, "PBEsol on the mesh": 1.54}, "core's_part_of_a_in_HSE06_MHz": 0.12, "axial_b_MHz": {"HSE06": 0.11, "DD-PBE0": 0.1, "r²SCAN": 0.1, "PBEsol": 0.18, "PBEsol on the mesh": 0.13}, "principal_values_in_HSE06_MHz": [-0.78, -0.78, -0.46], "axis_of_b_in_HSE06": "0.87 0.00 -0.49", "quadrupole_coupling_eQVzz/h_MHz": {"HSE06": -1.29, "DD-PBE0": -1.29, "r²SCAN": -1.26, "PBEsol": -1.25, "PBEsol on the mesh": -1.25}, "η_in_HSE06": 0.0}, {"nucleus": "¹⁷O", "count": 1, "place_Å": "-1.57 0.00 -1.14", "from_the_nearest_atom_with_the_most_spin_Å": 1.85, "neighbours": "3 Ga at 1.83 to 1.85 Å", "spin_on_each_atom": {"HSE06": 0.065, "DD-PBE0": 0.066, "r²SCAN": 0.062, "PBEsol": 0.054, "PBEsol on the mesh": 0.055}, "spin_in_its_sphere_in_HSE06": {"s": 0.011, "p": 0.041}, "isotropic_a_MHz": {"HSE06": -98.1, "DD-PBE0": -98.7, "r²SCAN": -96.2, "PBEsol": -84.7, "PBEsol on the mesh": -84.1}, "core's_part_of_a_in_HSE06_MHz": 5.4, "axial_b_MHz": {"HSE06": -8.72, "DD-PBE0": -8.88, "r²SCAN": -8.31, "PBEsol": -6.71, "PBEsol on the mesh": -6.92}, "principal_values_in_HSE06_MHz": [-116, -89.5, -89.3], "axis_of_b_in_HSE06": "0.91 0.00 0.41", "quadrupole_coupling_eQVzz/h_MHz": {"HSE06": 5.71, "DD-PBE0": 5.69, "r²SCAN": 5.65, "PBEsol": 5.83, "PBEsol on the mesh": 5.83}, "η_in_HSE06": 0.19}, {"nucleus": "¹⁷O", "count": 2, "place_Å": "1.01 -1.70 -1.90", "from_the_nearest_atom_with_the_most_spin_Å": 3.08, "neighbours": "3 Ga at 1.84 to 1.98 Å", "spin_on_each_atom": {"HSE06": 0.077, "DD-PBE0": 0.077, "r²SCAN": 0.075, "PBEsol": 0.07, "PBEsol on the mesh": 0.07}, "spin_in_its_sphere_in_HSE06": {"s": 0.009, "p": 0.056}, "isotropic_a_MHz": {"HSE06": -77.5, "DD-PBE0": -77.7, "r²SCAN": -78.8, "PBEsol": -72.9, "PBEsol on the mesh": -73.1}, "core's_part_of_a_in_HSE06_MHz": 8.59, "axial_b_MHz": {"HSE06": -11.8, "DD-PBE0": -12.0, "r²SCAN": -11.6, "PBEsol": -9.85, "PBEsol on the mesh": -9.89}, "principal_values_in_HSE06_MHz": [-101, -65.8, -65.6], "axis_of_b_in_HSE06": "-0.23 0.85 0.48", "quadrupole_coupling_eQVzz/h_MHz": {"HSE06": 5.91, "DD-PBE0": 5.9, "r²SCAN": 5.72, "PBEsol": 5.74, "PBEsol on the mesh": 5.72}, "η_in_HSE06": 0.23}, {"nucleus": "¹⁷O", "count": 2, "place_Å": "0.39 -1.66 0.96", "from_the_nearest_atom_with_the_most_spin_Å": 1.95, "neighbours": "4 Ga at 1.95 to 2.06 Å", "spin_on_each_atom": {"HSE06": 0.075, "DD-PBE0": 0.075, "r²SCAN": 0.071, "PBEsol": 0.064, "PBEsol on the mesh": 0.065}, "spin_in_its_sphere_in_HSE06": {"s": 0.009, "p": 0.054}, "isotropic_a_MHz": {"HSE06": -78.1, "DD-PBE0": -78.4, "r²SCAN": -77.8, "PBEsol": -70.6, "PBEsol on the mesh": -70.8}, "core's_part_of_a_in_HSE06_MHz": 8.26, "axial_b_MHz": {"HSE06": -11.3, "DD-PBE0": -11.4, "r²SCAN": -10.7, "PBEsol": -8.89, "PBEsol on the mesh": -9.02}, "principal_values_in_HSE06_MHz": [-101, -66.9, -66.8], "axis_of_b_in_HSE06": "-0.06 0.81 -0.58", "quadrupole_coupling_eQVzz/h_MHz": {"HSE06": -1.14, "DD-PBE0": -1.14, "r²SCAN": -0.99, "PBEsol": -0.93, "PBEsol on the mesh": -0.91}, "η_in_HSE06": 0.78}, {"nucleus": "¹⁷O", "count": 1, "place_Å": "2.69 0.01 0.09", "from_the_nearest_atom_with_the_most_spin_Å": 3.06, "neighbours": "4 Ga at 1.89 to 2.18 Å", "spin_on_each_atom": {"HSE06": 0.06, "DD-PBE0": 0.061, "r²SCAN": 0.059, "PBEsol": 0.054, "PBEsol on the mesh": 0.055}, "spin_in_its_sphere_in_HSE06": {"s": 0.008, "p": 0.041}, "isotropic_a_MHz": {"HSE06": -68.1, "DD-PBE0": -68.2, "r²SCAN": -69.3, "PBEsol": -66.3, "PBEsol on the mesh": -65.8}, "core's_part_of_a_in_HSE06_MHz": 6.2, "axial_b_MHz": {"HSE06": -8.82, "DD-PBE0": -8.94, "r²SCAN": -8.57, "PBEsol": -7.16, "PBEsol on the mesh": -7.4}, "principal_values_in_HSE06_MHz": [-85.8, -59.3, -59.3], "axis_of_b_in_HSE06": "0.90 0.00 0.43", "quadrupole_coupling_eQVzz/h_MHz": {"HSE06": -2.57, "DD-PBE0": -2.57, "r²SCAN": -2.41, "PBEsol": -2.32, "PBEsol on the mesh": -2.31}, "η_in_HSE06": 0.66}, {"nucleus": "¹⁷O", "count": 4, "place_Å": "-2.86 1.55 -3.02", "from_the_nearest_atom_with_the_most_spin_Å": 4.41, "neighbours": "3 Ga at 1.81 to 1.94 Å", "spin_on_each_atom": {"HSE06": 0.003, "DD-PBE0": 0.002, "r²SCAN": 0.003, "PBEsol": 0.004, "PBEsol on the mesh": 0.004}, "spin_in_its_sphere_in_HSE06": {"s": 0.001, "p": 0.002}, "isotropic_a_MHz": {"HSE06": -4.67, "DD-PBE0": -4.43, "r²SCAN": -6.29, "PBEsol": -9.31, "PBEsol on the mesh": -8.55}, "core's_part_of_a_in_HSE06_MHz": 0.14, "axial_b_MHz": {"HSE06": -0.37, "DD-PBE0": -0.37, "r²SCAN": -0.39, "PBEsol": -0.36, "PBEsol on the mesh": -0.47}, "principal_values_in_HSE06_MHz": [-5.41, -4.31, -4.28], "axis_of_b_in_HSE06": "0.51 -0.41 0.76", "quadrupole_coupling_eQVzz/h_MHz": {"HSE06": 5.29, "DD-PBE0": 5.28, "r²SCAN": 5.14, "PBEsol": 5.22, "PBEsol on the mesh": 5.22}, "η_in_HSE06": 0.38}], "agreement_between_methods": {"about": "Each is against HSE06. The overlap is 1 − Σ|s − s′|/Σ(|s| + |s′|) over all atoms, and is 1 where their spins are the same. The counts and the mean are over the shells above that have a principal value of 5 MHz or more in HSE06, and the mean is of the changes' sizes, in the principal value whose axis lies nearest to that of HSE06's largest. DD-PBE0 has nearly HSE06's share of exact exchange in this host, so their agreement is little test.", "DD-PBE0": {"overlap_of_the_atoms'_spins": 0.99, "shells_with_the_same_sign_of_a": "7 of 7", "same_strongest_shell": true, "mean_change_in_the_largest_principal_value_percent": 1}, "r²SCAN": {"overlap_of_the_atoms'_spins": 0.95, "shells_with_the_same_sign_of_a": "7 of 7", "same_strongest_shell": true, "mean_change_in_the_largest_principal_value_percent": 6}, "PBEsol": {"overlap_of_the_atoms'_spins": 0.83, "shells_with_the_same_sign_of_a": "7 of 7", "same_strongest_shell": true, "mean_change_in_the_largest_principal_value_percent": 23}}, "host_crystal": {"space_group": "C2/m", "primitive_cell_Å": ["0.0000 3.0398 0.0000", "-1.3888 0.0000 5.6410", "6.1283 -1.5199 0.0022"], "supercell_matrix": [[-2, -2, -1], [-4, 1, 0], [1, -1, -2]], "nearest_image_Å": 12.6}, "run_times": ["a rough start in PBEsol or PBEsol+U, an HSE06 relaxation, and the couplings in HSE06 and then in the three other methods, and in PBEsol on a mesh, in VASP (171 atoms): 16,632 s on 32 vCPUs (AMD EPYC)."]}